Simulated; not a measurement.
{"material": "amorphous SiO₂/largely crystalline HfO₂ with an oxide layer of 75% Nb and 25% Ge", "family": "dipole layers between amorphous silica and largely crystalline hafnia", "design": {"dopant": "Ge", "codopant": "Nb", "share": 75}, "added_cations_1e14_per_cm2": {"Ge": 1.81, "Nb": 5.44}, "method": "Learned potentials made this structure. NEP89 quenched the two films, and PET-MAD relaxed them, and then, with every mass set to 25 u, melted the middle of the stack at 5000 K, held it at 3200 K for 4.5 ps, cooled it to 1400 K in 9 ps and then to 100 K, and relaxed it. r²SCAN at 500 eV (PAW, Γ point, dipole correction) then relaxed it for up to 12 steps, towards 0.12 eV/Å. Atoms tagged 0 stayed where the potentials put them, and those tagged 2 moved as one body. The undoped stacks' and crystalline oxides' values were calculated beforehand in the DFT code, with the same PAW files. A threshold shift is the vacuum step of a blank, which is the same stack with a layer of HfO₂, less this stack's.", "check_against_measurements": "This method missed its check: for six elements, differences between mean shifts were 0.32 V off, where 0.25 was allowed and predicting no change gives 0.44. That supports a large change's direction, and not its size. The other quantities are unchecked. No measured shift was compared for Ge. No measured shift was compared for Nb.", "limits": "There is no silicon channel, gate metal or fixed charge, and the layer was put at the interface by hand. The potentials have no explicit long-range electrostatics. PET-MAD's energies favour large dipoles more than r²SCAN's do, so it probably exaggerates differences between layers. The slab's free faces can set its gap. The melt's height is fixed by an assumed volume for each oxide, which the added thickness mostly repeats.", "note": "This is one small glass. Its step scatters from glass to glass by 0.6 to 1.2 V, depending on the layer, so only the mean of many is a prediction. A state's shares are as the DFT code divides it among the atoms, and another division would give other shares.", "zero_of_the_shifts": "The blank only adds HfO₂ to HfO₂, which should shift nothing, yet its vacuum step lies 0.26 ± 0.05 V from that of the stack with no layer, for an unknown cause. So the zero of these shifts is unsure by about that much, and those from the blank were mostly more negative than the measured ones. This layer's mean shift is negative from the blank and positive from the stack with no layer, so the calculation doesn't show which way it moves a threshold.", "threshold_shift_of_all_cells_V": {"mean": -0.16, "standard_error": 0.061, "cells": 126, "mean_from_the_stack_with_no_layer": 0.1}, "r2SCAN": {"vacuum_step_hafnia_less_silica_eV": -1.892, "slab_gap_eV": 3.525, "highest_filled_state_shares": {"Si": 0.0, "O": 0.94, "Hf": 0.03, "Nb": 0.02, "Ge": 0.01}, "lowest_empty_state_shares": {"Si": 0.01, "O": 0.33, "Hf": 0.01, "Nb": 0.63, "Ge": 0.02}, "threshold_shift_V": 0.383, "largest_force_left_eV_per_angstrom": 0.079, "dopants": {"Ge": {"effective_coordination_number": 3.95, "oxygen_bond_angstrom": 1.76, "share_of_its_oxygens_on_Si": 0.25, "share_of_its_oxygens_on_Hf": 0.38}, "Nb": {"effective_coordination_number": 4.89, "oxygen_bond_angstrom": 1.935, "share_of_its_oxygens_on_Si": 0.16, "share_of_its_oxygens_on_Hf": 0.48}}, "Si_O_Si_bridges": 45, "oxygens_on_one_Si": 6, "O_O_bonds": 0}, "structure_from_the_learned_potentials": {"cell_angstrom": [10.5, 10.5, 30.0], "elements": "Si O O O O O O Si O Si O O Si O Si Si O O O O O O O Si O Si Si Si O Si O O Si O Si O O O Si Si O O O O O O Si Si O O O O O O Si Si O O O O O Si Si O O O O Si O Si O Si O Hf Hf O Hf Hf Hf O O Hf Hf O O Hf Hf O Hf O O O O O O O Hf O Hf Hf O O O Hf O O O O O O Hf O O Hf O O O Hf O O O Hf O O O Hf O Hf O O O O O O O Hf Hf O Hf Hf O O O O O O O O O O O O Nb O Nb O Nb O Nb O O Nb O O O O O Ge Ge O Nb", "tags": "000101010101000101100110101010011100000101101001111000110010110010111110122221212221221211212122211112212211221111111222222112211121212112212111111111111111111111111111111", "positions_angstrom": [[4.192, 7.309, 6.372], [10.113, 2.678, 7.048], [5.676, 0.878, 5.25], [4.409, 4.632, 12.255], [7.445, 2.252, 6.755], [3.794, 7.316, 12.024], [2.158, 2.069, 6.526], [4.855, 8.524, 11.723], [2.629, 6.923, 6.144], [1.412, 2.172, 12.487], [1.363, 6.406, 8.472], [2.414, 5.349, 10.74], [7.486, 5.762, 8.706], [6.693, 7.176, 8.593], [5.198, 10.013, 6.069], [8.235, 0.357, 9.942], [8.448, 8.192, 6.505], [7.657, 5.217, 10.178], [8.103, 8.455, 14.434], [10.499, 6.681, 6.104], [5.989, 3.708, 5.382], [3.762, 2.865, 10.442], [0.858, 7.35, 10.841], [3.377, 1.341, 7.322], [10.237, 8.917, 12.512], [1.363, 6.176, 6.844], [9.969, 10.466, 12.666], [5.959, 2.256, 6.132], [4.584, 10.098, 12.062], [1.162, 3.162, 7.208], [6.44, 9.789, 7.09], [7.829, 2.558, 14.123], [1.12, 5.986, 10.003], [9.223, 0.383, 11.265], [8.837, 1.728, 7.352], [5.156, 6.067, 6.012], [8.263, 9.516, 8.908], [6.666, 4.734, 7.752], [5.213, 7.354, 9.21], [8.971, 5.204, 11.1], [4.788, 8.552, 5.466], [5.463, 2.121, 12.311], [4.827, 6.014, 10.024], [4.737, 2.256, 7.232], [6.752, 0.522, 10.621], [1.644, 3.34, 8.763], [6.424, 5.077, 6.158], [5.912, 0.595, 12.024], [9.279, 0.118, 14.141], [2.937, 2.486, 12.923], [5.649, 0.97, 15.955], [8.926, 6.031, 8.023], [8.643, 1.626, 8.96], [3.774, 10.405, 6.738], [4.167, 3.038, 12.012], [6.724, 8.918, 13.735], [4.245, 7.67, 7.969], [7.83, 5.786, 5.657], [5.108, 8.63, 10.142], [1.404, 4.589, 6.521], [9.1, 6.604, 11.911], [10.488, 7.402, 12.197], [8.938, 6.659, 6.512], [8.978, 0.225, 6.74], [0.85, 0.747, 12.97], [2.813, 1.052, 8.819], [10.344, 5.004, 10.252], [2.405, 2.316, 9.754], [1.324, 2.006, 10.883], [3.848, 5.831, 11.311], [6.263, 8.084, 12.426], [8.029, 9.513, 7.298], [6.166, 4.682, 18.947], [9.526, 1.512, 24.324], [4.278, 9.345, 23.223], [0.78, 7.906, 24.747], [6.027, 1.51, 24.324], [0.734, 3.089, 19.538], [9.526, 6.761, 24.323], [4.293, 9.63, 21.075], [2.528, 8.229, 22.93], [7.776, 9.348, 23.226], [2.528, 6.758, 24.32], [4.346, 4.323, 20.999], [0.774, 5.466, 24.689], [0.777, 4.095, 23.221], [9.474, 5.797, 20.628], [7.772, 5.468, 24.696], [2.53, 0.356, 20.64], [0.764, 6.967, 20.909], [7.778, 2.66, 24.75], [9.618, 9.633, 19.052], [6.028, 2.981, 22.934], [8.428, 0.89, 16.472], [7.779, 7.91, 24.75], [4.277, 7.907, 24.749], [7.776, 4.098, 23.224], [0.718, 6.742, 13.489], [7.834, 8.422, 19.336], [6.048, 0.6, 20.674], [2.448, 4.319, 19.338], [2.528, 2.978, 22.929], [4.275, 2.657, 24.748], [4.459, 8.518, 19.244], [7.772, 0.219, 24.698], [9.515, 0.259, 22.739], [1.052, 3.105, 17.492], [10.208, 8.022, 15.902], [0.78, 2.657, 24.748], [2.523, 0.254, 22.738], [2.437, 5.832, 20.654], [7.788, 6.956, 20.889], [2.003, 6.678, 18.655], [2.375, 5.047, 17.37], [0.726, 1.577, 20.865], [4.153, 6.89, 20.557], [7.868, 1.663, 20.687], [0.778, 9.345, 23.222], [9.526, 8.233, 22.935], [6.023, 0.258, 22.738], [0.774, 0.216, 24.691], [4.277, 4.096, 23.221], [2.524, 5.504, 22.737], [7.852, 9.628, 21.054], [9.599, 1.855, 18.805], [6.028, 6.758, 24.323], [6.021, 5.507, 22.737], [6.052, 5.868, 20.586], [4.241, 1.599, 20.993], [0.741, 4.421, 21.134], [4.278, 0.216, 24.694], [6.09, 9.795, 19.2], [6.028, 8.232, 22.935], [5.88, 2.142, 19.255], [9.515, 5.508, 22.738], [7.764, 3.209, 19.305], [9.534, 0.449, 20.587], [9.527, 2.983, 22.935], [2.528, 1.509, 24.321], [0.722, 8.278, 19.363], [4.277, 5.465, 24.693], [0.317, 0.043, 16.453], [7.69, 4.412, 21.036], [0.756, 9.572, 21.058], [0.482, 3.372, 13.028], [6.145, 7.286, 19.092], [7.622, 8.832, 17.056], [9.493, 7.144, 19.04], [2.604, 1.847, 19.221], [5.764, 3.783, 15.414], [6.553, 6.404, 16.462], [10.116, 2.692, 15.343], [5.626, 4.819, 16.912], [1.116, 5.587, 16.014], [6.884, 2.143, 15.781], [4.027, 5.78, 16.605], [4.16, 2.981, 19.528], [7.418, 3.284, 17.283], [9.062, 9.571, 15.726], [8.646, 4.011, 12.108], [9.175, 5.363, 14.731], [9.287, 3.693, 13.871], [5.611, 8.665, 14.87], [9.535, 4.331, 19.234], [4.112, 3.567, 17.679], [4.585, 8.487, 17.29], [6.808, 10.486, 13.246], [6.047, 8.113, 16.466], [0.014, 6.497, 15.076], [2.508, 9.387, 19.176], [10.253, 1.726, 16.872]]}, "structure_after_r2SCAN": {"cell_angstrom": [10.5, 10.5, 30.0], "elements": "Si O O O O O O Si O Si O O Si O Si Si O O O O O O O Si O Si Si Si O Si O O Si O Si O O O Si Si O O O O O O Si Si O O O O O O Si Si O O O O O Si Si O O O O Si O Si O Si O Hf Hf O Hf Hf Hf O O Hf Hf O O Hf Hf O Hf O O O O O O O Hf O Hf Hf O O O Hf O O O O O O Hf O O Hf O O O Hf O O O Hf O O O Hf O Hf O O O O O O O Hf Hf O Hf Hf O O O O O O O O O O O O Nb O Nb O Nb O Nb O O Nb O O O O O Ge Ge O Nb", "tags": "000101010101000101100110101010011100000101101001111000110010110010111110122221212221221211212122211112212211221111111222222112211121212112212111111111111111111111111111111", "positions_angstrom": [[4.192, 7.309, 6.372], [10.113, 2.678, 7.048], [5.676, 0.878, 5.25], [4.403, 4.626, 12.243], [7.445, 2.252, 6.755], [3.781, 7.307, 12.015], [2.158, 2.069, 6.526], [4.853, 8.514, 11.76], [2.629, 6.923, 6.144], [1.42, 2.135, 12.513], [1.363, 6.406, 8.472], [2.402, 5.35, 10.742], [7.486, 5.762, 8.706], [6.693, 7.176, 8.593], [5.198, 10.013, 6.069], [8.246, 0.351, 9.951], [8.448, 8.192, 6.505], [7.672, 5.219, 10.186], [8.032, 8.548, 14.572], [10.499, 6.681, 6.104], [5.989, 3.708, 5.382], [3.766, 2.848, 10.442], [0.859, 7.365, 10.874], [3.377, 1.341, 7.322], [10.182, 8.888, 12.614], [1.363, 6.176, 6.844], [9.964, 10.45, 12.701], [5.959, 2.256, 6.132], [4.581, 10.098, 12.064], [1.162, 3.162, 7.208], [6.44, 9.789, 7.09], [7.808, 2.653, 14.291], [1.111, 6.005, 10.013], [9.234, 0.35, 11.282], [8.837, 1.728, 7.352], [5.156, 6.067, 6.012], [8.263, 9.516, 8.908], [6.666, 4.734, 7.752], [5.213, 7.354, 9.21], [8.968, 5.209, 11.139], [4.788, 8.552, 5.466], [5.471, 2.125, 12.317], [4.811, 6.008, 10.009], [4.737, 2.256, 7.232], [6.772, 0.511, 10.659], [1.644, 3.34, 8.763], [6.424, 5.077, 6.158], [5.91, 0.594, 12.047], [9.313, 0.168, 14.201], [2.948, 2.472, 12.924], [5.667, 1.004, 15.998], [8.926, 6.031, 8.023], [8.643, 1.626, 8.96], [3.774, 10.405, 6.738], [4.17, 3.031, 12.008], [6.64, 8.965, 13.865], [4.245, 7.67, 7.969], [7.83, 5.786, 5.657], [5.17, 8.601, 10.188], [1.404, 4.589, 6.521], [9.105, 6.614, 11.942], [10.496, 7.396, 12.24], [8.938, 6.659, 6.512], [8.978, 0.225, 6.74], [0.889, 0.678, 12.936], [2.813, 1.052, 8.819], [10.338, 5.026, 10.278], [2.401, 2.317, 9.755], [1.324, 2.043, 10.902], [3.84, 5.825, 11.301], [6.197, 8.085, 12.58], [8.029, 9.513, 7.298], [6.151, 4.769, 19.196], [9.452, 1.583, 24.596], [4.204, 9.416, 23.496], [0.705, 7.977, 25.02], [5.953, 1.581, 24.597], [0.652, 3.143, 19.788], [9.452, 6.832, 24.595], [4.236, 9.687, 21.332], [2.454, 8.3, 23.203], [7.702, 9.419, 23.499], [2.454, 6.829, 24.592], [4.279, 4.382, 21.263], [0.7, 5.536, 24.962], [0.703, 4.166, 23.494], [9.402, 5.851, 20.899], [7.698, 5.539, 24.969], [2.45, 0.4, 20.906], [0.692, 7.033, 21.198], [7.704, 2.731, 25.023], [9.554, 9.687, 19.328], [5.953, 3.052, 23.207], [8.41, 0.958, 16.571], [7.704, 7.98, 25.023], [4.202, 7.977, 25.021], [7.702, 4.169, 23.497], [0.758, 6.744, 13.528], [7.775, 8.48, 19.6], [5.978, 0.665, 20.944], [2.383, 4.363, 19.61], [2.453, 3.049, 23.202], [4.201, 2.728, 25.021], [4.412, 8.59, 19.474], [7.698, 0.29, 24.971], [9.441, 0.33, 23.012], [0.977, 3.217, 17.739], [10.209, 8.11, 15.912], [0.706, 2.728, 25.02], [2.449, 0.325, 23.01], [2.356, 5.888, 20.918], [7.721, 7.025, 21.157], [1.863, 6.694, 18.921], [2.285, 5.098, 17.617], [0.645, 1.644, 21.134], [4.069, 6.94, 20.772], [7.809, 1.727, 20.936], [0.704, 9.416, 23.495], [9.452, 8.304, 23.208], [5.948, 0.329, 23.011], [0.7, 0.287, 24.964], [4.203, 4.167, 23.494], [2.45, 5.575, 23.01], [7.775, 9.693, 21.323], [9.55, 1.897, 19.027], [5.953, 6.829, 24.596], [5.947, 5.578, 23.009], [5.987, 5.935, 20.849], [4.146, 1.653, 21.268], [0.668, 4.477, 21.395], [4.204, 0.286, 24.967], [6.035, 9.879, 19.451], [5.954, 8.302, 23.208], [5.799, 2.225, 19.563], [9.441, 5.579, 23.01], [7.69, 3.266, 19.553], [9.462, 0.51, 20.852], [9.453, 3.053, 23.208], [2.453, 1.58, 24.594], [0.649, 8.327, 19.644], [4.203, 5.535, 24.966], [0.27, 0.13, 16.654], [7.612, 4.476, 21.308], [0.686, 9.637, 21.333], [0.477, 3.276, 13.155], [6.085, 7.358, 19.362], [7.6, 8.903, 17.217], [9.422, 7.193, 19.314], [2.511, 1.885, 19.482], [5.692, 3.845, 15.672], [6.467, 6.466, 16.69], [10.096, 2.794, 15.546], [5.576, 4.875, 17.191], [1.159, 5.719, 16.162], [6.85, 2.235, 15.938], [3.973, 5.857, 16.986], [4.055, 3.032, 19.805], [7.335, 3.29, 17.536], [9.036, 9.64, 15.804], [8.687, 4.052, 12.203], [9.246, 5.413, 14.806], [9.303, 3.72, 13.978], [5.564, 8.712, 15.039], [9.454, 4.384, 19.508], [4.066, 3.597, 17.955], [4.584, 8.579, 17.519], [6.764, 10.504, 13.31], [6.021, 8.198, 16.648], [0.077, 6.562, 15.136], [2.439, 9.421, 19.449], [10.196, 1.803, 17.069]]}, "run_times": ["melt and quench of 2 cells with the learned potential PET-MAD, 64 runs (171 atoms): 3,231 to 6,951 s each on 4 vCPUs (AMD EPYC).", "r²SCAN relaxation, 127 runs (171 atoms): 97 to 907 s each on 16 vCPUs (AMD EPYC, Intel Xeon).", "HSE06 single point, 4 runs (171 atoms): 388 to 1,281 s each on 16 vCPUs (AMD EPYC, Intel Xeon)."]}